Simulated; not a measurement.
{"formula": "ZrRhPd", "space_group": "Cm", "property": "relaxed structure and formation energy", "method": {"name": "r²SCAN", "program": "dft", "known_error": "On alloys and other crystals with few anions or none in our tests, it missed measured formation enthalpies by 0.05 eV per atom and volumes by 1.5% on average. Its competing phases and elements may have used any of our builds. Put on one zero, their energies agreed within 0.13 meV per atom in nine of ten, but about one magnetic run in fifty ended in another state."}, "notes": ["A learned potential took the relaxation's first steps, and DFT finished it. No distortion of lower symmetry was looked for, except any that an order of spins or orbitals brings, so the crystal may be unstable against one.", "The hull is built from a list of measured and predicted phases of these elements, in the same method. Most of those were relaxed by a learned potential and then loosely by DFT, which in a few left the potential's cell as it was.", "In our tests the cohesive energies of 22 transition metals missed by 0.4 eV per atom on average, and a compound carries its elements' errors in proportion.", "The states at the Fermi level are averaged over about 0.1 eV.", "A label such as Zr1 counts that element's sites, in the structure's order.", "The formation energy is relative to ω-Zr (lower in r²SCAN than its usual form), fcc Rh and fcc Pd (ferromagnetic in r²SCAN, unlike the real metal; the moments lower that metal by about 10 meV per Pd atom).", "Our list of phases has no other structure of this formula, so none was compared."], "structure": {"cell": {"a": 8.653, "b": 4.153, "c": 5.602, "beta": 101.03}, "sites": [["Zr", "2a", 0, 0, 0], ["Zr", "2a", 0.2888, 0, 0.6046], ["Rh", "2a", 0.3186, 0, 0.1015], ["Rh", "2a", 0.6416, 0, 0.7972], ["Pd", "2a", 0.6446, 0, 0.2984], ["Pd", "2a", 0.9678, 0, 0.4826]], "relaxed_in": "r²SCAN", "before_relaxation": {"source": "a calculated one from the Alexandria database", "space_group": "Cm", "cell": {"a": 8.745, "b": 4.183, "c": 5.646, "beta": 101.25}, "sites": [["Zr", "2a", 0, 0, 0], ["Zr", "2a", 0.2894, 0, 0.6065], ["Rh", "2a", 0.3189, 0, 0.1038], ["Rh", "2a", 0.642, 0, 0.7984], ["Pd", "2a", 0.6448, 0, 0.2995], ["Pd", "2a", 0.9681, 0, 0.4834]]}}, "values": {"formation_energy_eV_per_atom": -0.808, "energy_above_hull_meV_per_atom": 51, "cohesive_energy_eV_per_atom": 5.89, "band_gap_eV": 0.0, "states_at_fermi_level_per_eV_per_atom": 0.42, "unenhanced_sommerfeld_coefficient_mJ_per_K2_per_mol_of_atoms": 0.99, "density_g_per_cm3": 10.1, "volume_Å3_per_atom": 16.47, "magnetic_order": "none", "dimensions_of_bonding": 3, "is_polar": true, "nearest_neighbours_Å": {"Zr–Rh": 2.71, "Zr–Pd": 2.73, "Pd–Pd": 2.79}, "neighbours": {"Zr1": "6 Rh at 2.71 to 3.09 Å, 4 Pd (1 at 2.77, 2 at 2.81 and 1 at 2.86 Å) and 2 Zr at 3.32 Å", "Zr2": "5 Pd (1 at 2.73, 2 at 2.75 and 2 at 2.83 Å), 5 Rh at 2.75 to 3.04 Å and 2 Zr at 3.32 Å", "Rh1": "5 Zr at 2.71 to 2.88 Å, 5 Pd (1 at 2.83, 2 at 2.90 and 2 at 3.08 Å) and 2 Rh at 2.93 Å [cuboctahedron]", "Rh2": "6 Zr (4 at 2.76, 1 at 3.04 and 1 at 3.09 Å), 4 Pd (2 at 2.80 and 2 at 2.94 Å) and 2 Rh at 2.93 Å", "Pd1": "3 Pd (1 at 2.79 and 2 at 2.88 Å), 5 Rh (2 at 2.80, 1 at 2.83 and 2 at 2.90 Å) and 4 Zr (2 at 2.81 and 2 at 2.83 Å) [cuboctahedron]", "Pd2": "5 Zr at 2.73 to 2.86 Å, 3 Pd (1 at 2.79 and 2 at 2.88 Å) and 4 Rh (2 at 2.94 and 2 at 3.08 Å) [cuboctahedron]"}, "lowest_mixture_of_other_formulas": [{"formula": "ZrPd3", "space_group": "P6_3/mmc", "share_of_atoms": 0.444, "formation_energy_eV_per_atom": -0.847, "structure_is_from": "the Materials Project"}, {"formula": "Zr3Rh5", "space_group": "Cmcm", "share_of_atoms": 0.296, "formation_energy_eV_per_atom": -0.865, "structure_is_from": "the Materials Project"}, {"formula": "Zr3Rh4", "space_group": "R-3", "share_of_atoms": 0.259, "formation_energy_eV_per_atom": -0.875, "structure_is_from": "Alexandria"}], "energy_above_that_mixture_meV_per_atom": 51}, "notes_on_the_results": {"notes": ["No lower state came from starting with parallel spins."]}, "run_times": {"relaxation_and_ground_state": ["The learned potential PET-MAD, first guess at the structure, which DFT may not use (6 atoms): 16 s on 4 vCPUs (AMD EPYC).", "r²SCAN single point, 5 runs (6 atoms): from 22 s (96 k-points, spin-polarised) to 60 s (384 k-points, spin-polarised, light settings) on 4 vCPUs (Intel Xeon), summing to 3.3 min.", "r²SCAN relaxation (6 atoms, 450 k-points, 5 steps): 12 s on 16 vCPUs (Intel Xeon).", "r²SCAN single point with band energies (6 atoms, 480 k-points, bands at 593 k-points): 21 s on 16 vCPUs (Intel Xeon).", "Together these used 23 vCPU-minutes."]}}